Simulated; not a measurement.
{"formula": "Y3Co2Ge4", "space_group": "C2/m", "property": "orbital make-up of the electronic states", "method": {"name": "r²SCAN, with Löwdin's projections of the states", "program": "our DFT code", "known_error": "In our tests on 61 crystals, our DFT code and VASP agreed within 0.05 eV on a centre and 1 point on a share nine times in ten, but another choice of orbitals often changes a share by 10 to 60% of itself, and typically moves a centre by 0.1 eV, or by 0.3 for an early metal's d and 0.7 for a metal's p."}, "notes": ["Our DFT code projects the states on free atoms' orbitals, made orthogonal by Löwdin's method, and our own script averages over energy, so counts and shares are approximate.", "A shell's centre is the mean energy of the middle 80% of its filled states, over all its element's atoms, and its marks are the means around their 10% and 90% points. Its count includes its share of the bonds, so a formally empty shell has one too.", "Energies are from the Fermi level, and states are counted down to −12 eV, or −17 for Y 4d, Ge 4s and Ge 4p. A shell may have gaps between its marks, so its centre is a mean and needn't be a level. Weight in a distant band can pull a mark far out, and the centre too.", "Densities of states are of both spins, and are converged to about 5%, except beside narrow peaks and in dips. Those at the Fermi level are averaged over about 0.1 eV, so beside a steep edge they take in its tail.", "The rest of the states lies in shells that aren't named, such as most elements' outer s, or in no orbital, as between the atoms. Most metals' empty p shells aren't projected on, so their neighbours' counts and shares take in part of that weight.", "The d shell of Y is wide enough to take in part of the neighbours' states, so its weight in the filled states and at the Fermi level can be too high.", "The remaining notes are on the crystal's structure and ground state.", "A crystal with this formula and space group has been made, but this one began from another, predicted structure, and needn't have the same arrangement of atoms.", "r²SCAN puts the magnetic metals Cr, Fe and Co too low in energy beside many of their compounds, so one that has been made can seem unstable, most of all where that element is among its competing phases.", "r²SCAN can give a metal moments that are too large, or that the real one lacks, and can choose the wrong order."], "caution": "The crystal's structure or ground state is in some doubt; see the notes after the results.", "values": {"filled_shells": {"Y 4d": {"electrons_per_atom": 2.0, "centre_eV": -2.37, "lower_mark_eV": -7.7, "upper_mark_eV": -0.4}, "Co 3d": {"electrons_per_atom": 7.9, "centre_eV": -1.64, "lower_mark_eV": -3.2, "upper_mark_eV": -0.5}, "Ge 4s": {"electrons_per_atom": 1.3, "centre_eV": -8.92, "lower_mark_eV": -10.9, "upper_mark_eV": -4.9}, "Ge 4p": {"electrons_per_atom": 3.1, "centre_eV": -2.92, "lower_mark_eV": -6.0, "upper_mark_eV": -0.8}}, "states_at_the_fermi_level_per_eV_per_atom": 0.36, "mean_states_per_eV_per_atom_in_ranges_from_the_fermi_level": {"−1.5 to 0 eV": 0.93, "−0.3 to 0 eV": 0.49, "0 to 0.3 eV": 0.44, "0 to 1.5 eV": 0.47}, "shares_at_the_fermi_level_percent": {"Co 3d": 35, "Y 4d": 33, "Ge 4p": 20, "Ge 4s": 3, "the rest": 8}, "states_at_the_fermi_level_per_eV_per_atom_of_its_element": {"Y 4d": 0.36, "Co 3d": 0.58, "Ge 4s": 0.026, "Ge 4p": 0.16}}, "structure": {"cell": {"a": 10.817, "b": 4.075, "c": 8.154, "beta": 101.52}, "sites": [["Y", "2a", 0, 0, 0], ["Y", "4i", 0.3383, 0, 0.3449], ["Co", "4i", 0.3937, 0, 0.7216], ["Ge", "4i", 0.06, 0, 0.377], ["Ge", "4i", 0.2824, 0, 0.926]], "relaxed_in": "r²SCAN", "starting_structure": "a calculated one from the Alexandria database"}, "ground_state": {"method": "r²SCAN", "program": "our DFT code", "energy_above_hull_meV_per_atom": 84, "magnetic_order": "antiferromagnetic"}, "notes_on_the_results": {"notes": ["Within 1.5 eV of the Fermi level the density of states, per eV and atom and averaged over about 0.1 eV, is highest (1.41) at −0.60 eV. It stays above half of that from −1.33 to −0.28 eV. Within 1.5 eV of the Fermi level it is lowest (0.33) at +1.45 eV.", "The remaining notes are on the crystal's structure and ground state.", "Another structure of this formula, one from the Materials Project in space group C2/m too but with its atoms arranged differently, lies 63 meV per atom below the crystal."]}, "run_times": {"this_property": ["Our DFT code, r²SCAN single point with density of states (18 atoms, 324 k-points, 2,023-point k-mesh for the density of states, spin-polarised): 6.6 min on 16 vCPUs (Intel Xeon)."]}}